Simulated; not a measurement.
{"reaction": "[Cr(SO₄)(H₂O)₅]⁺ + SO₄²⁻ ⇌ [Cr(SO₄)₂(H₂O)₄]⁻ + H₂O", "what": "Binding of SO₄²⁻, to give Cr(III) with 2 × sulfate, at a net charge of −1", "ligand": {"name": "sulfate", "as_a_neutral_molecule": "H₂SO₄", "SMILES_without_its_movable_protons,_and_with_its_donors_numbered": "[O-:1]S([O-:2])(=[O:3])=[O:4]"}, "about": "An equilibrium in water at 25 °C and infinite dilution, of the sort that decides what wet etches, cleans and polishes dissolve and keep in solution. A complex here has one central atom, and is given in its lowest form found, with whatever number of bound waters that has. Ions and ligands are crossed to fill series, so many of these species would really precipitate, polymerise or react further, or form too slowly to be seen, and none of that is considered.", "series": ["Binding of SO₄²⁻, to give M(III) with 2 × sulfate, at a net charge of −1", "Binding of L, with a charge of −2, to give Cr(III) with 2 × L, at a net charge of −1", "Binding of SO₄²⁻, to give Cr(III) with n × sulfate, at a net charge of +3 − 2n"], "method": {"solvent": "There are two models of the water, both inside a continuum. The fuller one gives each solute 12 explicit outer waters, beyond any that are bound to its centre. The other has no outer waters. The continuum has no hydrogen bonds, and hydrates small or highly charged ions too weakly, so without outer waters a reaction that neutralises charge is often too favourable by many powers of ten.", "structures": "The learned potential OrbMol-v2, with a cheap continuum and corrections from DFT, searched the number of bound waters, the donors, the protons' places, the shape and the conformation. The lowest forms were then relaxed in B3LYP-D4 by PySCF, in C-PCM water with SMD's radii, with def2-SVP on H to F, def2-TZVP on heavier atoms (less the main groups' f functions), and diffuse functions on N, chalcogens and halogens. They were ranked by their free energy in ωB97M-V, the main method, less 8 kJ/mol for each bound water, which is our estimate of its gain from outer waters. The lowest was given outer waters, as were any close second and any likely form with one or two more bound waters, which may last only among outer ones. The lowest of those was then taken, by that method and the potential's vibrations, or by DFT's own where those were in doubt. It's used in every method. The model with no outer waters uses the form from which that cluster was begun, which needn't be its own lowest. Except under its clusters, a species is described below as it is with no outer waters.", "outer_waters": "The learned potential searched about 250 arrangements of the outer waters on that form, and B3LYP-D4 relaxed the whole of the likeliest cluster in which the solute keeps its protons and ligands. Its vibrations are from one-sided differences of DFT's forces, less the potential's estimate of their anharmonic error. A solute X has the chemical potential of X(H₂O)₁₂, less that of (H₂O)₁₂ at a twelfth of the liquid's concentration. One minimum so stands for the liquid's many arrangements. Bound waters may come off as it relaxes, which leaves more than 12 outer ones, and those further ones are subtracted at water's own chemical potential. The solute's conformation isn't searched again among the waters, so it may keep an inner hydrogen bond that they would really open. A free ligand, or an ion with only water's ligands, usually has the mean of two or three independent searches. Any CCSD(T) value with outer waters is ωB97M-V's, plus what CCSD(T) changes in the reaction without them, in which each proton is for this counted as H₃O⁺ less H₂O. There is none if a species has another form among the waters.", "free_energies": "All methods share the terms for nuclear motion: a rigid rotor with B3LYP-D4's unscaled harmonic vibrations, from differences of its forces, with Grimme's free-rotor entropy for modes under about 100 cm⁻¹. Small imaginary wavenumbers, which waters' nearly free turns often give, count as real. The terms include the spin's multiplicity and the symmetry number, which for a complex and its clusters is that of its donors on the nearest ideal polyhedron, halved if it's chiral and its ligand isn't. A linear complex has the whole molecule's, if that is larger. Other forms, conformers and orbital degeneracy aren't counted. Solutes are at 1 mol/L, and water is the pure liquid.", "stand_ins": "So it searched again, with a closed-shell element standing in for the centre, for the forms and outer waters of [Cr(SO₄)₂(H₂O)₄]⁻. DFT relaxed both results with the real element, and the second was taken if it was clearly lower or a new form.", "energies": "Final energies are single points by PySCF, in the def2-TZVPD basis with density fitting, in SMD's continuum of water at 25 °C, with SMD18's radii for Br and I and at least 2 Å for each metal. Elements past Kr have def2's scalar-relativistic core potentials, and there is no other relativity, no spin–orbit coupling and no counterpoise correction. The second continuum is C-PCM, with 1.2 times the van der Waals radii (1.32 Å for H, and at least 2.4 Å for metals) and no surface tensions. The values in a vacuum are on the same structures. There most ions with two or more negative charges don't bind their last electrons, which only the basis holds in. Open shells are unrestricted. Several fillings of the centre's open shell were tried where its levels lie close.", "water": "With outer waters, a water molecule's chemical potential is the step from (H₂O)₁₂ to (H₂O)₁₃, by the means of about 16 searches of each. Without them, it's that of one molecule in the continuum, at 55.34 mol/L.", "properties": "Charges, spins and Wiberg's bond orders are of ωB97M-V's orbitals in SMD, in intrinsic atomic orbitals that are built on the free atoms' Hartree–Fock orbitals. The frontier levels are that calculation's too, where the lowest empty one is often a diffuse state, and the dipole is about the centre of mass.", "tests": "Of 464 species that were searched again with twice the starts, 13 came out over 14 kJ/mol lower with outer waters, which is 2.5 powers of ten in a constant, and 13 as much higher. The largest fall was 25 kJ/mol. Of 925 searches of outer waters on ions that had several, 1 ended over 25 kJ/mol above their middle one, or the lower of two. Such a stray is left out, but wouldn't be noticed in a complex with a ligand, which nearly always has only one. In 189 reactions with no outer waters, ωB97M-V/def2-QZVPPD was 2.9 kJ/mol from the main method on average (4.2% of their free energies' mean size). In 189 reactions with no outer waters, ωB97M-V by Psi4 was 0.9 kJ/mol from the main method on average (1.3% of their free energies' mean size).", "runs": "The runs below include those on rival forms, whose warnings needn't apply to the forms that are used."}, "doubts": ["Some of these results are doubtful; see the notes after them."], "results": [{"model": "with 12 outer waters", "equation": "[Cr(SO₄)(H₂O)₅]⁺ + SO₄²⁻ ⇌ [Cr(SO₄)₂(H₂O)₄]⁻ + H₂O", "known_error": "Against 553 binding constants that were measured, or follow from measured constants, ωB97M-V's values with 12 outer waters were 2.5 powers of ten off on average (50% of their mean size), with a mean error of +1.8. The other methods' average misses were: PBE0-D3(BJ) 3.3, r²SCAN-D4 2.9, CCSD(T) 2.5 (on 131). Between like-charged cases that differ only in the ion or the ligand, the 2741 changes were off by 67% of their measured mean size, and 92% of the 1754 of a power of ten or more had the right sign. Within one oxidation state, the 2708 changes were off by 67% of their measured mean size, and 92% of the 1736 of a power of ten or more had the right sign. The check of ωB97M-V, whose marks were 2 powers of ten, 50% and 85%, was missed. For the 270 with a ligand that we class, like this one, as binding by one donor, the mean error was +0.3, with a standard deviation of 1.9. For the 7 with this case's charges, the mean error was +0.3, with a standard deviation of 2.8. For the 16 with this ion, the mean error was +0.8, with a standard deviation of 3.0. For the 24 with this ligand, the mean error was +0.9, with a standard deviation of 1.7.", "scatter": "Independent searches of one solute's outer waters scatter by about 6 kJ/mol, which here is a standard deviation of about 1.5 in the value.", "log₁₀ K of binding": {"ωB97M-V": 4.4, "PBE0-D3(BJ)": 7.0, "r²SCAN-D4": 5.6}, "agreement": "The 3 methods agree in sign, and span 2.6, or 59% of ωB97M-V's value. They share the structures and the model of the water, whose errors aren't in that spread."}, {"model": "with no outer waters", "equation": "[Cr(SO₄)(H₂O)₅]⁺ + SO₄²⁻ ⇌ [Cr(SO₄)₂(H₂O)₄]⁻ + H₂O", "known_error": "Against 553 binding constants that were measured, or follow from measured constants, ωB97M-V's values with no outer waters were 9.3 powers of ten off on average (185% of their mean size), with a mean error of +9.3. The other methods' average misses were: PBE0-D3(BJ) 10.0, r²SCAN-D4 10.1, LC-ωPBE-D3(BJ) 10.4, CCSD(T) 9.1 (on 188). Between like-charged cases that differ only in the ion or the ligand, the 2741 changes were off by 121% of their measured mean size, and 93% of the 1754 of a power of ten or more had the right sign. Within one oxidation state, the 2708 changes were off by 120% of their measured mean size, and 93% of the 1736 of a power of ten or more had the right sign. The check of ωB97M-V, whose marks were 2 powers of ten, 50% and 85%, was missed. For the 270 with a ligand that we class, like this one, as binding by one donor, the mean error was +6.9, with a standard deviation of 5.1. For the 7 with this case's charges, the mean error was +9.1, with a standard deviation of 3.3. For the 16 with this ion, the mean error was +14.1, with a standard deviation of 9.2. For the 24 with this ligand, the mean error was +8.6, with a standard deviation of 3.5.", "log₁₀ K of binding": {"ωB97M-V": 14.2, "PBE0-D3(BJ)": 15.4, "r²SCAN-D4": 16.1, "LC-ωPBE-D3(BJ)": 14.5}, "agreement": "The 4 methods agree in sign, and span 1.9, or 13% of ωB97M-V's value. They share the structures and the model of the water, whose errors aren't in that spread.", "in_another_continuum": {"ωB97M-V in C-PCM": 23.1}}], "free_energy's_parts_kJ_per_mol": {"ωB97M-V energy in a vacuum": -1281.7, "ωB97M-V SMD solvation": 1177.3, "B3LYP-D4 nuclear motion, with spin and symmetry": 23.1, "total with no outer waters": -81.2, "ωB97M-V change to the model with outer waters": 55.9, "total with 12 outer waters": -25.3}, "species": [{"species": "[Cr(SO₄)(H₂O)₅]⁺", "spin": "quartet", "spins_tried": ["quartet"], "ωB97M-V_⟨S²⟩": 3.765, "coordination_number": 6, "shape": "octahedral", "opposite_each_other": ["H₂O and H₂O", "H₂O and H₂O", "H₂O and sulfuryl O of SO₄"], "bonds_to_the_centre": [{"donor": "sulfuryl O of SO₄", "B3LYP-D4_lengths_Å": [1.924], "ωB97M-V_bond_orders": [0.51]}, {"donor": "H₂O", "B3LYP-D4_lengths_Å": [1.996, 1.999, 2.013, 2.024, 2.026], "ωB97M-V_bond_orders": [0.38, 0.38, 0.34, 0.33, 0.31]}], "ωB97M-V_charges_e": {"Cr": 1.58, "SO₄": -1.45, "H₂O, on average": 0.17}, "ωB97M-V_spin_on_the_centre": 2.92, "most_positive_proton": {"on": "O", "ωB97M-V_charge_e": 0.452, "B3LYP-D4_bond_length_Å": 0.974}, "ωB97M-V_levels_eV": {"highest filled": -10.387, "lowest empty": -0.097}, "ωB97M-V_dipole_D": 31.38, "ωB97M-V_SMD_solvation_energy_kJ_per_mol": -598.2, "B3LYP-D4_zero_point_energy_kJ_per_mol": 380.9, "symmetry_number": 4, "searched": {"relaxations by the learned potential": 660, "constitutions ranked by DFT": 32, "forms that DFT began to relax": 9}, "other_forms": [{"form": "[Cr(SO₄)(H₂O)₄]⁺", "spin": "quartet", "shape": "octahedral", "donors": {"sulfuryl O of SO₄": 2, "H₂O": 4}, "free_energy_above_it_with_no_outer_waters_kJ_per_mol": {"ωB97M-V": 5.9, "PBE0-D3(BJ)": 12.9, "r²SCAN-D4": 9.4, "LC-ωPBE-D3(BJ)": 9.7}}], "its_clusters_with_outer_waters": [{"hydrogen_bonds_given_to_the_outer_waters": 8, "hydrogen_bonds_taken_from_them": 4, "ωB97M-V_charge_on_them_e": 0.6, "B3LYP-D4_bonds_to_the_centre_Å": {"sulfuryl O of SO₄": [1.972], "H₂O": [1.992, 1.995, 1.997, 2.003, 2.01]}, "ωB97M-V_chemical_potential_less_that_with_no_outer_waters_kJ_per_mol": -69.9}]}, {"species": "SO₄²⁻", "spin": "singlet", "ωB97M-V_most_negative_donor's_charge_e": -1.14, "ωB97M-V_levels_eV": {"highest filled": -9.054, "lowest empty": 1.174}, "ωB97M-V_dipole_D": 0.01, "ωB97M-V_SMD_solvation_energy_kJ_per_mol": -984.4, "B3LYP-D4_zero_point_energy_kJ_per_mol": 39.5, "symmetry_number": 12, "searched": {"relaxations by the learned potential": 176, "constitutions ranked by DFT": 1, "forms that DFT began to relax": 1}, "its_clusters_with_outer_waters": [{"hydrogen_bonds_given_to_the_outer_waters": 0, "hydrogen_bonds_taken_from_them": 10, "ωB97M-V_charge_on_them_e": -0.57, "ωB97M-V_chemical_potential_less_that_with_no_outer_waters_kJ_per_mol": -30.4}, {"hydrogen_bonds_given_to_the_outer_waters": 0, "hydrogen_bonds_taken_from_them": 9, "ωB97M-V_charge_on_them_e": -0.55, "ωB97M-V_chemical_potential_less_that_with_no_outer_waters_kJ_per_mol": -24.2}, {"hydrogen_bonds_given_to_the_outer_waters": 0, "hydrogen_bonds_taken_from_them": 10, "ωB97M-V_charge_on_them_e": -0.57, "ωB97M-V_chemical_potential_less_that_with_no_outer_waters_kJ_per_mol": -30.1}]}, {"species": "[Cr(SO₄)₂(H₂O)₄]⁻", "spin": "quartet", "spins_tried": ["quartet"], "ωB97M-V_⟨S²⟩": 3.765, "coordination_number": 6, "shape": "octahedral", "opposite_each_other": ["H₂O and H₂O", "H₂O and H₂O", "sulfuryl O of SO₄ and sulfuryl O of SO₄"], "bonds_to_the_centre": [{"donor": "sulfuryl O of SO₄", "B3LYP-D4_lengths_Å": [1.955, 1.956], "ωB97M-V_bond_orders": [0.44, 0.44]}, {"donor": "H₂O", "B3LYP-D4_lengths_Å": [2.017, 2.017, 2.019, 2.019], "ωB97M-V_bond_orders": [0.35, 0.35, 0.35, 0.35]}], "ωB97M-V_charges_e": {"Cr": 1.54, "SO₄, on average": -1.51, "H₂O, on average": 0.12}, "ωB97M-V_spin_on_the_centre": 2.92, "most_positive_proton": {"on": "O", "ωB97M-V_charge_e": 0.439, "B3LYP-D4_bond_length_Å": 0.972}, "ωB97M-V_levels_eV": {"highest filled": -10.142, "lowest empty": 0.299}, "ωB97M-V_dipole_D": 4.49, "ωB97M-V_SMD_solvation_energy_kJ_per_mol": -374.5, "B3LYP-D4_zero_point_energy_kJ_per_mol": 362.2, "symmetry_number": 8, "searched": {"relaxations by the learned potential": 616, "constitutions ranked by DFT": 58, "forms that DFT began to relax": 16}, "other_forms": [{"form": "[Cr(SO₄)₂(H₂O)₃]⁻", "spin": "quartet", "shape": "octahedral", "donors": {"sulfuryl O of SO₄": 3, "H₂O": 3}, "free_energy_above_it_with_no_outer_waters_kJ_per_mol": {"ωB97M-V": 3.4, "PBE0-D3(BJ)": 11.0, "r²SCAN-D4": 5.4, "LC-ωPBE-D3(BJ)": 8.2}}], "B3LYP-D4_harmonic_wavenumbers_cm⁻¹": "39 53 68 75 148 154 164 180 192 222 224 226 233 236 273 278 336 343 370 375 389 404 424 430 448 454 464 473 480 568 569 599 603 621 636 678 697 700 719 863 908 930 934 965 977 993 993 1077 1078 1182 1183 1579 1584 1586 1593 3113 3115 3136 3144 3767 3768 3769 3772", "B3LYP-D4_atoms_Å": "Cr 0.000 0.000 0.000; O 3.405 -0.592 0.423; S 2.918 0.722 0.908; O 1.420 0.545 1.229; O 3.585 1.146 2.128; O 3.004 1.735 -0.170; O -1.420 -0.564 -1.220; S -2.924 -0.693 -0.908; O -3.046 -1.680 0.191; O -3.379 0.644 -0.456; O -3.593 -1.127 -2.124; O 0.753 1.214 -1.424; O -0.737 -1.263 1.392; O -1.184 1.465 0.721; O 1.187 -1.490 -0.667; H 1.625 1.597 -1.114; H 0.185 1.953 -1.701; H -0.786 -0.908 2.295; H -1.662 -1.550 1.133; H -2.103 1.379 0.329; H -0.877 2.374 0.566; H 1.210 -1.614 -1.631; H 2.130 -1.332 -0.364", "its_clusters_with_outer_waters": [{"hydrogen_bonds_given_to_the_outer_waters": 5, "hydrogen_bonds_taken_from_them": 8, "ωB97M-V_charge_on_them_e": 0.09, "B3LYP-D4_bonds_to_the_centre_Å": {"sulfuryl O of SO₄": [1.954, 1.96], "H₂O": [1.993, 1.997, 2.011, 2.036]}, "ωB97M-V_chemical_potential_less_that_with_no_outer_waters_kJ_per_mol": -51.3}], "the_first_cluster's_B3LYP-D4_atoms_Å": "Cr 0.000 0.000 0.000; O 3.999 0.733 0.018; S 2.835 1.550 0.384; O 1.697 0.614 0.764; O 3.122 2.381 1.569; O 2.390 2.387 -0.755; O -1.690 -0.656 -0.731; S -3.112 -0.580 -0.191; O -3.143 -1.300 1.099; O -3.435 0.852 0.024; O -3.977 -1.191 -1.200; O 0.479 0.756 -1.781; O -0.461 -0.819 1.778; O -0.942 1.719 0.553; O 0.803 -1.744 -0.551; H 1.126 1.491 -1.705; H -0.268 1.008 -2.428; H -0.176 -0.339 2.631; H -1.412 -1.049 1.852; H -1.911 1.646 0.370; H -0.609 2.575 0.147; H 0.340 -2.171 -1.340; H 1.782 -1.726 -0.763; O -1.408 1.260 -3.465; H -2.114 1.788 -3.018; H -1.806 0.367 -3.592; O -0.820 2.786 3.208; H -0.069 3.394 3.009; H -1.005 2.387 2.335; O -2.364 -3.957 1.177; H -2.678 -3.024 1.150; H -3.079 -4.451 1.604; O 0.168 3.942 -0.329; H -0.177 4.398 -1.111; H 1.020 3.528 -0.603; O -3.336 2.646 -2.086; H -4.187 2.689 -2.547; H -3.475 2.009 -1.349; O -0.388 -2.918 -2.580; H -1.083 -2.343 -2.972; H -0.892 -3.655 -2.153; O 1.265 4.377 2.289; H 0.831 4.507 1.423; H 1.953 3.704 2.093; O -2.476 -1.306 -3.577; H -3.101 -1.315 -2.818; H -2.985 -1.612 -4.343; O 0.259 0.389 3.952; H -0.117 1.294 3.805; H 1.237 0.529 3.964; O 2.975 0.880 3.913; H 3.080 1.460 3.125; H 3.263 1.420 4.664; O -1.766 -4.916 -1.309; H -2.602 -5.109 -1.758; H -2.026 -4.572 -0.417; O 3.406 -1.697 -1.076; H 3.554 -1.644 -2.033; H 3.686 -0.818 -0.724"}], "notes_on_the_results": {"doubts": ["[Cr(SO₄)(H₂O)₅]⁺: In a cluster with outer waters: It has an imaginary wavenumber of 142i cm⁻¹, which was counted as real, so it may not be a minimum."]}, "run_times": ["a search by a learned potential (OrbMol-v2, with a cheap continuum), with single points by B3LYP-D4 in C-PCM water in PySCF (21 atoms): 299 s on 16 vCPUs (AMD EPYC).", "relaxation of the likeliest forms by B3LYP-D4 in C-PCM water, in PySCF, 3 runs (21 to 23 atoms): 1,011 to 1,501 s each on 16 vCPUs (AMD EPYC, Intel Xeon).", "a search by a learned potential (OrbMol-v2, with a cheap continuum), with single points and forces by B3LYP-D4 in C-PCM water in PySCF, 3 runs (21 to 23 atoms): 434 to 810 s each on 16 vCPUs (AMD EPYC, Intel Xeon).", "a search by a learned potential (OrbMol-v2, with a cheap continuum), with single points by B3LYP-D4 in C-PCM water in PySCF, 2 runs (3 to 5 atoms): 18 to 42 s each on 8 vCPUs (AMD EPYC).", "relaxation of the likeliest forms by B3LYP-D4 in C-PCM water, in PySCF, 2 runs (3 to 5 atoms): 17 to 28 s each on 4 vCPUs (AMD EPYC).", "vibrations by B3LYP-D4 in C-PCM water, in PySCF, 2 runs (3 to 5 atoms): 5 to 33 s each on 4 vCPUs (AMD EPYC).", "def2-TZVPD single points in PySCF, in four functionals in SMD water, and in ωB97M-V also in C-PCM and a vacuum, 6 runs (3 to 21 atoms): 11 to 1,393 s each on 4 vCPUs (AMD EPYC).", "vibrations by B3LYP-D4 in C-PCM water, in PySCF, 3 runs (18 to 21 atoms): 467 to 1,313 s each on 16 vCPUs (AMD EPYC, Intel Xeon).", "a search of outer waters by a learned potential (OrbMol-v2, with a cheap continuum), 5 runs (41 to 59 atoms): 677 to 1,362 s each on 32 vCPUs (AMD EPYC).", "relaxation with outer waters by B3LYP-D4 in C-PCM water, in PySCF, 3 runs (57 to 59 atoms): 2,196 to 3,545 s each on 32 vCPUs (AMD EPYC, Intel Xeon).", "vibrations with outer waters by B3LYP-D4 in C-PCM water, in PySCF, 13 runs (41 to 59 atoms): 1,433 to 5,983 s each on 32 vCPUs (AMD EPYC, Intel Xeon).", "def2-TZVPD single points in PySCF, in three functionals in SMD water, 2 runs (57 to 59 atoms): 1,222 to 2,309 s each on 32 vCPUs (AMD EPYC, Intel Xeon).", "relaxation with outer waters by B3LYP-D4 in C-PCM water, in PySCF, 3 runs (41 atoms): 546 to 850 s each on 16 vCPUs (AMD EPYC, Intel Xeon).", "def2-TZVPD single points in PySCF, in three functionals in SMD water, 3 runs (41 atoms): 486 to 652 s each on 16 vCPUs (AMD EPYC).", "a search by a learned potential (OrbMol-v2, with a cheap continuum and a closed-shell stand-in for the centre), with single points and forces by B3LYP-D4 in C-PCM water in PySCF (23 atoms): 1,576 s on 16 vCPUs (AMD EPYC).", "def2-TZVPD single points in PySCF, in four functionals in SMD water, and in ωB97M-V also in C-PCM and a vacuum, 4 runs (20 to 23 atoms): 818 to 1,302 s each on 8 vCPUs (AMD EPYC).", "vibrations by B3LYP-D4 in C-PCM water, in PySCF (23 atoms): 852 s on 32 vCPUs (Intel Xeon).", "a search of outer waters by a learned potential (OrbMol-v2, with a cheap continuum), with a closed-shell stand-in for the centre (59 atoms): 1,983 s on 32 vCPUs (AMD EPYC)."]}